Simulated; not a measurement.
{"formula": "MgBr2", "space_group": "R-3m", "property": "band gap", "method": {"name": "HSE06, without phonons or spin–orbit coupling, but for the values that name the coupling", "program": "dft"}, "notes": ["The change that spin–orbit coupling makes to the gap is from HSE06 made self-consistent with it."], "structure": {"cell": {"a": 3.829, "c": 18.839}, "sites": [["Mg", "3a", 0, 0, 0], ["Br", "6c", 0, 0, 0.2538]], "relaxed_in": "r²SCAN+rVV10", "starting_structure": "a calculated one from the Alexandria database"}, "values": {"band_gap_eV": 5.6, "gap_type": "direct", "valence_top_at": "Γ", "conduction_bottom_at": "Γ", "least_direct_gap_eV": 5.6, "band_gap_with_spin_orbit_eV": 5.45, "least_direct_gap_with_spin_orbit_eV": 5.45}, "measured": ["Measured on MgBr2 (P-3m1): band gap 8.2 eV."], "ground_state": {"method": "r²SCAN+rVV10", "program": "dft", "energy_above_hull_meV_per_atom": 0, "band_gap_eV": 5.15, "magnetic_order": "none"}, "notes_on_the_results": {"on_the_method": {"known_error": "In our tests on ten ionic halides to which it gave 4 to 6 eV, HSE06 was 1.1 to 2.6 eV narrower than the measured band gap."}}, "run_times": {"this_property": ["HSE06 single point with band energies (3 atoms, 64 k-points, bands at 1 k-point): 6 s on 16 vCPUs (Intel Xeon).", "r²SCAN+SOC single point with band energies (3 atoms, 108 k-points, with a search for the band edges over many further k-points): 6 s on 4 vCPUs (Intel Xeon).", "HSE06+SOC single point (3 atoms, 64 k-points): 12 s on 16 vCPUs (Intel Xeon).", "r²SCAN single point, 2 runs (3 atoms): 4 s (108 k-points) and 5 s (500 k-points) on 4 vCPUs (Intel Xeon).", "r²SCAN single point with band energies, 2 runs (3 atoms, 108 k-points): 4 s (bands at 3 k-points) and 5 s (bands at 98 k-points) on 4 vCPUs (Intel Xeon).", "Together these used 6.4 vCPU-minutes."]}}